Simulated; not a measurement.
{"material": "amorphous Y₀.₇Si₀.₃O₁.₆₅ on monolayer MoS₂", "family": "amorphous insulators on monolayer channels", "design": {"channel": "MoS2", "host": "Y", "guest": "Si", "share": 0.3, "nitrogen": 0}, "what": "one periodic stack of amorphous Y₀.₇Si₀.₃O₁.₆₅ and monolayer MoS₂, with two interfaces", "formula": "Mo12Y30H8O75S24Si13", "method": "A stack is periodic, with one perfect trigonal prismatic sheet of 12 formula units between the two faces of a film of the insulator. The film was melted and quenched alone by the learned potential PET-MAD, with every mass set to 25 u, and four hydrogens on each face, which extra anions balance (two H₂O in an oxide). Restraints kept it within 21 Å, the anions apart, and each hydrogen on an anion near its face. That potential, with D3's dispersion, laid the sheet on the film and set the stack's height. Then r²SCAN+rVV10 relaxed its atoms for up to about eight steps at Γ, and r²SCAN at one other k-point lined up the sheet and the film's middle by the potentials at their atoms. The insulator's edges are medians over 6 cells of the glass alone, which PET-MAD quenched and r²SCAN relaxed. They are from PBE0 with 1/ε∞ of exact exchange, in one snapshot of PET-MAD's zero-point and 300 K vibrations. The sheet is cut from the 2H crystal, as r²SCAN+rVV10 relaxes that. Its edges are the free sheet's in HSE06, each moved as spin–orbit coupling moves r²SCAN's. The code is our DFT code, but for the crystal, the spin–orbit shifts and the glass's ε∞, which are VASP's.", "check_against_measurements": {"summary": "This method failed its check, against 20 barriers for holes by photoemission on MoS₂ and WS₂ of one or more layers. A change of insulator was 1.31 eV off (root mean square), where 0.5 was allowed and predicting no change gives 1.28. The values were 1.0 eV off, and the worst, one each of TiO₂ and ZnO, 2.5 eV. Three changes of channel on silica were 0.95 eV off, against 0.57. Six conduction edges by internal photoemission were from 0.4 eV too low to 1.4 eV too high. These figures are from before hydrogen was tethered to the anions in the melt. The channel's gap, which the barrier for electrons subtracts, is unchecked, as are the density, the permittivity and the bonds.", "properties": {}}, "caveats": ["The barriers rest on the dipoles of the film's faces, which the potential and the assumed amount of hydrogen set, and the standard errors leave that out. The potential feels no long-range field, and nothing keeps a film unpolarised. So a stack's barriers are for the film's middle, between faces whose own can differ by 2 eV. An insulator that is grown on a sheet may meet it quite differently, and its screening of the sheet's gap isn't included.", "A stack has a gap if r²SCAN gives it over 0.3 eV at its one k-point. The others are averaged in, and the mean is unsound if they are the majority.", "By our own rule, a cell is partly crystallised if its cations' strongest Bragg peak is over half a perfect crystal's. Glassy ones have 0.15 to 0.4 of it, and some lie between.", "The hybrid's gaps of these glasses can miss those of real films by about 2 eV either way. Silica's is 9.9 eV against a measured 8.9 (Afanas'ev and Stesmans, 2000).", "The quick quench leaves defects in some films, such as molecules of water, or silicon with under four anions."], "this_stack": {"electron_barrier_ev": 2.6, "hole_barrier_ev": 1.863, "r2scan_gap_at_one_k_point_ev": 2.103}, "mean_of_all_stacks": {"electron_barrier_ev": 3.145, "hole_barrier_ev": 1.318, "percent_with_a_gap": 100.0}, "partly_crystallised": false, "strongest_bragg_peak_of_the_cations": 0.242, "closest_pair_across_without_hydrogen": {"atoms": "S–O", "angstrom": 2.99}, "hydrogens_on_no_anion": 0, "quench_ps": 14.7, "structure_from_learned_potential": {"lattice_angstrom": [[11.0, 0.0, 0.0], [-5.5, 9.526, 0.0], [0.0, 0.0, 26.041]], "sites_fractional": [["Mo", 0.1717, 0.6698, 0.0528], ["S", 0.839, 0.3379, 0.9942], ["S", 0.8387, 0.3362, 0.113], ["Mo", 0.3368, 0.0011, 0.0524], ["S", 0.0047, 0.6692, 0.9934], ["S", 0.0056, 0.6708, 0.1127], ["Mo", 0.1699, 0.167, 0.0513], ["S", 0.838, 0.836, 0.9928], ["S", 0.8374, 0.8358, 0.1122], ["Mo", 0.3379, 0.5028, 0.0515], ["S", 0.0031, 0.1691, 0.9925], ["S", 0.0053, 0.1687, 0.1118], ["Mo", 0.5035, 0.8358, 0.0525], ["S", 0.1706, 0.5033, 0.9927], ["S", 0.1729, 0.5032, 0.1121], ["Mo", 0.5047, 0.3349, 0.0518], ["S", 0.1705, 0.0005, 0.9924], ["S", 0.1707, 0.0029, 0.1118], ["Mo", 0.6707, 0.6694, 0.0523], ["S", 0.3382, 0.3351, 0.9916], ["S", 0.3362, 0.3338, 0.11], ["Mo", 0.8374, 0.002, 0.0525], ["S", 0.5049, 0.6705, 0.9924], ["S", 0.5036, 0.6694, 0.1116], ["Mo", 0.6713, 0.1687, 0.0531], ["S", 0.3374, 0.8355, 0.9931], ["S", 0.3378, 0.8362, 0.1124], ["Mo", 0.8387, 0.5034, 0.0534], ["S", 0.5046, 0.1675, 0.993], ["S", 0.5033, 0.1689, 0.1121], ["Mo", 0.0047, 0.8359, 0.0526], ["S", 0.6727, 0.5028, 0.993], ["S", 0.6696, 0.5023, 0.1122], ["Mo", 0.0053, 0.3363, 0.0528], ["S", 0.6704, 0.0017, 0.9934], ["S", 0.6707, 0.0017, 0.1125], ["O", 0.4449, 0.497, 0.2129], ["O", 0.4483, 0.8865, 0.5085], ["Y", 0.3429, 0.013, 0.4399], ["O", 0.9961, 0.994, 0.3482], ["O", 0.0738, 0.9335, 0.5871], ["Si", 0.9927, 0.869, 0.3836], ["O", 0.3386, 0.8568, 0.8672], ["Y", 0.3219, 0.3126, 0.4463], ["Si", 0.2009, 0.6401, 0.4265], ["O", 0.7315, 0.1978, 0.8967], ["O", 0.2224, 0.7379, 0.5721], ["Y", 0.5238, 0.7035, 0.3705], ["Y", 0.773, 0.5438, 0.5819], ["O", 0.7861, 0.7282, 0.5369], ["Y", 0.6387, 0.1308, 0.6269], ["O", 0.208, 0.323, 0.2738], ["Y", 0.2485, 0.8191, 0.3192], ["O", 0.8669, 0.216, 0.607], ["O", 0.4598, 0.5864, 0.8291], ["O", 0.4544, 0.4853, 0.4956], ["O", 0.5893, 0.6641, 0.7315], ["O", 0.2506, 0.091, 0.6586], ["O", 0.6117, 0.2397, 0.689], ["Y", 0.0627, 0.2635, 0.7784], ["O", 0.6059, 0.9535, 0.6758], ["O", 0.7, 0.4368, 0.5019], ["Y", 0.9962, 0.2198, 0.5358], ["Y", 0.3515, 0.9535, 0.7956], ["Si", 0.0155, 0.512, 0.7434], ["O", 0.3696, 0.1864, 0.3877], ["O", 0.593, 0.2987, 0.5835], ["O", 0.4176, 0.4302, 0.6397], ["O", 0.582, 0.7586, 0.4531], ["O", 0.7406, 0.4781, 0.291], ["O", 0.9843, 0.5884, 0.5968], ["Si", 0.261, 0.396, 0.6249], ["O", 0.8304, 0.9823, 0.5259], ["O", 0.6121, 0.4294, 0.7716], ["O", 0.0172, 0.0634, 0.7404], ["O", 0.3077, 0.3542, 0.7545], ["O", 0.2502, 0.4913, 0.5797], ["O", 0.9863, 0.6597, 0.5031], ["Si", 0.7538, 0.846, 0.5634], ["O", 0.7083, 0.9765, 0.3748], ["O", 0.1543, 0.1649, 0.503], ["Y", 0.579, 0.3365, 0.3502], ["O", 0.3093, 0.593, 0.4028], ["O", 0.2429, 0.9415, 0.5152], ["Y", 0.5855, 0.6898, 0.6503], ["O", 0.8491, 0.8146, 0.7828], ["O", 0.2667, 0.0062, 0.2801], ["O", 0.1865, 0.2672, 0.8475], ["Si", 0.0078, 0.9137, 0.7588], ["O", 0.8032, 0.8792, 0.6225], ["Y", 0.1763, 0.454, 0.333], ["O", 0.3464, 0.9102, 0.7046], ["O", 0.1514, 0.2323, 0.604], ["O", 0.084, 0.6195, 0.6952], ["Y", 0.6608, 0.9884, 0.4697], ["O", 0.3927, 0.7018, 0.6727], ["Y", 0.1634, 0.8303, 0.6538], ["Y", 0.3426, 0.565, 0.7419], ["O", 0.5418, 0.0438, 0.4131], ["Y", 0.6403, 0.7988, 0.8019], ["O", 0.4032, 0.9989, 0.5945], ["O", 0.8628, 0.221, 0.8111], ["O", 0.9229, 0.3533, 0.716], ["O", 0.251, 0.7957, 0.405], ["Y", 0.6694, 0.5974, 0.4558], ["Y", 0.4149, 0.3439, 0.8195], ["Y", 0.0135, 0.4259, 0.6379], ["O", 0.0482, 0.5188, 0.4062], ["O", 0.4369, 0.2095, 0.4965], ["O", 0.1296, 0.6075, 0.3001], ["O", 0.8939, 0.5274, 0.7715], ["O", 0.0016, 0.4336, 0.5318], ["O", 0.4046, 0.5613, 0.305], ["O", 0.1648, 0.2792, 0.3826], ["Y", 0.2219, 0.1591, 0.3235], ["O", 0.1348, 0.5006, 0.777], ["O", 0.462, 0.8133, 0.7635], ["O", 0.205, 0.6324, 0.4887], ["O", 0.4342, 0.3275, 0.2898], ["Y", 0.8614, 0.3899, 0.461], ["Si", 0.4566, 0.8531, 0.7026], ["O", 0.7661, 0.4482, 0.3994], ["Y", 0.0172, 0.0305, 0.6534], ["Si", 0.7266, 0.1099, 0.8448], ["O", 0.887, 0.1953, 0.4564], ["O", 0.5958, 0.0929, 0.8094], ["O", 0.6718, 0.19, 0.5074], ["Y", 0.4202, 0.2592, 0.703], ["O", 0.9938, 0.8398, 0.7001], ["O", 0.7226, 0.9649, 0.8549], ["O", 0.0245, 0.7705, 0.3458], ["Si", 0.5914, 0.0217, 0.356], ["Y", 0.7097, 0.2903, 0.7642], ["O", 0.6403, 0.1656, 0.3259], ["O", 0.7183, 0.5902, 0.6525], ["O", 0.9286, 0.3062, 0.3335], ["Y", 0.9344, 0.1408, 0.3826], ["Y", 0.2791, 0.1309, 0.5718], ["O", 0.5842, 0.771, 0.5683], ["Si", 0.5922, 0.2756, 0.5218], ["Y", 0.7727, 0.6196, 0.7342], ["Si", 0.3794, 0.4306, 0.2683], ["O", 0.8578, 0.7885, 0.4214], ["Y", 0.407, 0.6425, 0.5174], ["Si", 0.076, 0.6093, 0.5387], ["O", 0.5353, 0.5061, 0.3907], ["O", 0.1335, 0.9171, 0.7889], ["O", 0.1198, 0.9508, 0.425], ["Si", 0.3375, 0.8907, 0.5475], ["Y", 0.0133, 0.8789, 0.5028], ["O", 0.1828, 0.4096, 0.6761], ["O", 0.4706, 0.875, 0.3301], ["O", 0.4055, 0.1706, 0.7797], ["Y", 0.9247, 0.5412, 0.3377], ["H", 0.342, 0.0594, 0.2563], ["H", 0.4226, 0.4315, 0.185], ["H", 0.8322, 0.257, 0.3193], ["H", 0.7057, 0.4762, 0.257], ["H", 0.26, 0.8012, 0.8891], ["H", 0.6486, 0.1518, 0.9177], ["H", 0.1409, 0.2319, 0.88], ["H", 0.4038, 0.5971, 0.8554]]}, "structure_after_r2scan": {"lattice_angstrom": [[11.0, 0.0, 0.0], [-5.5, 9.526, 0.0], [0.0, 0.0, 26.041]], "sites_fractional": [["Mo", 0.1587, 0.659, 0.0441], ["S", 0.8262, 0.3267, 0.9837], ["S", 0.8261, 0.3264, 0.1036], ["Mo", 0.3248, 0.992, 0.0437], ["S", 0.9928, 0.6591, 0.9835], ["S", 0.9915, 0.6597, 0.1035], ["Mo", 0.1583, 0.1586, 0.0426], ["S", 0.8255, 0.8262, 0.9828], ["S", 0.8249, 0.826, 0.1028], ["Mo", 0.3257, 0.4934, 0.043], ["S", 0.9917, 0.1596, 0.9827], ["S", 0.9923, 0.1587, 0.1028], ["Mo", 0.4922, 0.8263, 0.0437], ["S", 0.1587, 0.4935, 0.9834], ["S", 0.1594, 0.4921, 0.1036], ["Mo", 0.4927, 0.3262, 0.0431], ["S", 0.159, 0.9917, 0.9829], ["S", 0.1579, 0.9927, 0.1031], ["Mo", 0.6586, 0.6596, 0.0428], ["S", 0.3263, 0.3267, 0.9829], ["S", 0.3249, 0.3252, 0.1022], ["Mo", 0.8252, 0.9926, 0.0429], ["S", 0.492, 0.6605, 0.9829], ["S", 0.4925, 0.6595, 0.103], ["Mo", 0.6594, 0.1597, 0.0436], ["S", 0.3247, 0.8249, 0.9845], ["S", 0.3256, 0.8262, 0.104], ["Mo", 0.8257, 0.4928, 0.0435], ["S", 0.4911, 0.1581, 0.9839], ["S", 0.4922, 0.1598, 0.1033], ["Mo", 0.9919, 0.826, 0.0431], ["S", 0.6594, 0.4927, 0.983], ["S", 0.6585, 0.4931, 0.1031], ["Mo", 0.9925, 0.3263, 0.0434], ["S", 0.658, 0.9926, 0.9837], ["S", 0.6596, 0.993, 0.1034], ["O", 0.4265, 0.4866, 0.2113], ["O", 0.4565, 0.8915, 0.5103], ["Y", 0.359, 0.0246, 0.4447], ["O", 0.0049, 0.006, 0.351], ["O", 0.0754, 0.9269, 0.5922], ["Si", 0.0093, 0.8856, 0.3867], ["O", 0.3667, 0.9217, 0.8755], ["Y", 0.31, 0.2969, 0.455], ["Si", 0.21, 0.6494, 0.4297], ["O", 0.667, 0.1714, 0.8879], ["O", 0.2335, 0.7402, 0.5756], ["Y", 0.5373, 0.7187, 0.3696], ["Y", 0.7858, 0.5551, 0.5832], ["O", 0.7968, 0.737, 0.538], ["Y", 0.6372, 0.1257, 0.633], ["O", 0.2099, 0.3246, 0.2801], ["Y", 0.2589, 0.829, 0.3232], ["O", 0.8637, 0.2094, 0.6111], ["O", 0.4608, 0.5834, 0.8294], ["O", 0.4619, 0.4898, 0.487], ["O", 0.5884, 0.6649, 0.7331], ["O", 0.2501, 0.0924, 0.6633], ["O", 0.6094, 0.2369, 0.6937], ["Y", 0.0576, 0.2567, 0.7875], ["O", 0.5979, 0.9384, 0.6796], ["O", 0.7025, 0.4441, 0.5049], ["Y", 0.9934, 0.2177, 0.5405], ["Y", 0.3519, 0.9545, 0.7953], ["Si", 0.0056, 0.501, 0.7499], ["O", 0.3911, 0.2098, 0.3944], ["O", 0.6182, 0.3069, 0.588], ["O", 0.4139, 0.4222, 0.6469], ["O", 0.5966, 0.7694, 0.453], ["O", 0.759, 0.4805, 0.2909], ["O", 0.9965, 0.5973, 0.6026], ["Si", 0.2644, 0.3965, 0.6254], ["O", 0.8301, 0.9871, 0.5281], ["O", 0.6042, 0.43, 0.7714], ["O", 0.0117, 0.0622, 0.7445], ["O", 0.2995, 0.341, 0.7582], ["O", 0.2775, 0.4908, 0.5761], ["O", 0.9912, 0.6582, 0.5082], ["Si", 0.7581, 0.8494, 0.5648], ["O", 0.7189, 0.9887, 0.3747], ["O", 0.1462, 0.1483, 0.5094], ["Y", 0.593, 0.3565, 0.3517], ["O", 0.3218, 0.6089, 0.4045], ["O", 0.2487, 0.9412, 0.5183], ["Y", 0.5879, 0.6968, 0.652], ["O", 0.8453, 0.8125, 0.7863], ["O", 0.2854, 0.0235, 0.2879], ["O", 0.191, 0.2629, 0.8535], ["Si", 0.004, 0.9129, 0.7623], ["O", 0.8063, 0.8854, 0.6241], ["Y", 0.1852, 0.4641, 0.3373], ["O", 0.3389, 0.9029, 0.7043], ["O", 0.1509, 0.2316, 0.6067], ["O", 0.0692, 0.6094, 0.7015], ["Y", 0.6696, 0.9965, 0.4705], ["O", 0.3847, 0.6914, 0.6729], ["Y", 0.1485, 0.8147, 0.6564], ["Y", 0.3365, 0.5527, 0.7416], ["O", 0.5468, 0.0455, 0.4137], ["Y", 0.6331, 0.8032, 0.8012], ["O", 0.4131, 0.0051, 0.5964], ["O", 0.8643, 0.2178, 0.8233], ["O", 0.9152, 0.3419, 0.7227], ["O", 0.2572, 0.8056, 0.4095], ["Y", 0.6839, 0.6082, 0.4541], ["Y", 0.4167, 0.3442, 0.823], ["Y", 0.9998, 0.4181, 0.6441], ["O", 0.058, 0.5266, 0.4094], ["O", 0.4388, 0.2139, 0.5062], ["O", 0.1401, 0.618, 0.3044], ["O", 0.8838, 0.5163, 0.7782], ["O", 0.0097, 0.4364, 0.5388], ["O", 0.4077, 0.5696, 0.3046], ["O", 0.1732, 0.2887, 0.3886], ["Y", 0.2343, 0.1709, 0.3308], ["O", 0.1308, 0.4926, 0.7811], ["O", 0.4367, 0.7914, 0.7649], ["O", 0.2111, 0.6346, 0.4918], ["O", 0.4419, 0.3385, 0.2921], ["Y", 0.8703, 0.401, 0.4654], ["Si", 0.4439, 0.8398, 0.704], ["O", 0.7778, 0.4606, 0.4034], ["Y", 0.0186, 0.0323, 0.6574], ["Si", 0.7158, 0.0922, 0.8451], ["O", 0.896, 0.2044, 0.4593], ["O", 0.6075, 0.0564, 0.7964], ["O", 0.6758, 0.198, 0.5056], ["Y", 0.4214, 0.2627, 0.7061], ["O", 0.9903, 0.8392, 0.704], ["O", 0.7165, 0.9533, 0.8624], ["O", 0.0351, 0.783, 0.3489], ["Si", 0.6008, 0.033, 0.3563], ["Y", 0.6945, 0.2816, 0.7701], ["O", 0.6507, 0.1797, 0.3282], ["O", 0.7224, 0.597, 0.6536], ["O", 0.939, 0.3196, 0.3362], ["Y", 0.9419, 0.1526, 0.3846], ["Y", 0.2783, 0.1237, 0.5781], ["O", 0.588, 0.7677, 0.569], ["Si", 0.6006, 0.2829, 0.5263], ["Y", 0.7702, 0.6183, 0.7365], ["Si", 0.3792, 0.4345, 0.2701], ["O", 0.8826, 0.8075, 0.428], ["Y", 0.4182, 0.6465, 0.5144], ["Si", 0.086, 0.6126, 0.5435], ["O", 0.5853, 0.5517, 0.381], ["O", 0.1351, 0.9225, 0.7915], ["O", 0.1434, 0.9758, 0.425], ["Si", 0.346, 0.8931, 0.5504], ["Y", 0.0234, 0.8867, 0.5049], ["O", 0.1809, 0.415, 0.6743], ["O", 0.4809, 0.8878, 0.3294], ["O", 0.4308, 0.1755, 0.786], ["Y", 0.9364, 0.5527, 0.3411], ["H", 0.3673, 0.0804, 0.2671], ["H", 0.4092, 0.4151, 0.1864], ["H", 0.843, 0.2707, 0.3216], ["H", 0.7263, 0.4717, 0.2562], ["H", 0.278, 0.8509, 0.8893], ["H", 0.5752, 0.1113, 0.9027], ["H", 0.1499, 0.2273, 0.8866], ["H", 0.4048, 0.5892, 0.8569]]}, "definitions": "The barrier for holes is the channel's valence edge less the insulator's, and that for electrons is the insulator's conduction edge less the channel's. By our own rule, the glass's valence edge passes over one filled level for every 20 anions, which in oxides usually puts it 0.2 to 0.7 eV under the highest, and with nitrogen can put it further. Its conduction edge passes over up to as many empty levels that are spread over fewer than ten atoms.", "run_times": ["r²SCAN and HSE06 on the channel in our DFT code, 2 runs (3 to 12 atoms): 8 to 30 s each on 16 vCPUs (AMD EPYC, Intel Xeon).", "melt, quench and vibrations of the glass with PET-MAD, 6 runs (106 atoms): 1,943 to 2,225 s each on 4 vCPUs (AMD EPYC).", "r²SCAN relaxation of the glass in our DFT code, 6 runs (106 atoms): 108 to 1,017 s each on 16 vCPUs (AMD EPYC, Intel Xeon).", "levels of the glass in our DFT code, once with HSE06 and twice with dielectric-dependent PBE0, 6 runs (106 atoms): 289 to 596 s each on 16 vCPUs (AMD EPYC, Intel Xeon).", "melt and quench of the film with PET-MAD, 16 runs (126 atoms): 1,366 to 2,150 s each on 4 vCPUs (AMD EPYC).", "relaxation of the sheet on the film with PET-MAD and D3, 16 runs (162 atoms): 492 to 650 s each on 4 vCPUs (AMD EPYC).", "r²SCAN+rVV10 relaxation of the stack in our DFT code, 16 runs (162 atoms): 65 to 199 s each on 16 vCPUs (AMD EPYC, Intel Xeon)."]}